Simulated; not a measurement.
{"formula": "FeH", "space_group": "P6_3/mmc", "property": "electric field gradients and quadrupole couplings", "method": {"name": "r²SCAN", "program": "dft", "known_error": "In our tests on 74 crystals, none a known magnet or with a U, 83 quadrupole couplings lay typically 10% from the measured ones, but small ones can be far off, and in four salts with nearly degenerate d orbitals Fe's Mössbauer splittings were mostly 1.6 to 3 times too large."}, "notes": ["The gradients are for atoms at rest. Vzz is the tensor's principal value of largest size. A coupling is the size of eQVzz/h, for the isotope's tabulated quadrupole moment Q (Stone, IAEA, INDC(NDS)-0833, 2021). A site's number counts its element's sites in the structure's order.", "The gradients are those of the magnetic state, whose order, uneven filling of the orbitals or slight distortion can give a site a gradient or an asymmetry that the structure's symmetry forbids. Where it makes a site's atoms differ, the largest is given. An NQR line leaves out the hyperfine field of that order, which would split it.", "Our tests had no ²H.", "The remaining notes are on the crystal's structure and ground state.", "r²SCAN can give a metal moments that are too large, or that the real one lacks, and can choose the wrong order.", "r²SCAN puts the magnetic metals Cr, Fe and Co too low in energy beside many of their compounds, so this crystal's energy above the hull may be too high."], "caution": "Some of these results are doubtful; see the notes after them.", "structure": {"cell": {"a": 2.632, "c": 9.127}, "sites": [["Fe", "2a", 0, 0, 0], ["Fe", "2c", "1/3", "2/3", 0.25], ["H", "4f", "1/3", "2/3", 0.6221]], "relaxed_in": "r²SCAN", "starting_structure": "a calculated one from the Open Quantum Materials Database"}, "values": {"sites": {"Fe1": {"Vzz_1e21_V_per_m2": 2.27, "asymmetry": 0.0}, "Fe2": {"Vzz_1e21_V_per_m2": 1.96, "asymmetry": 0.0}, "H": {"Vzz_1e21_V_per_m2": 0.03}}}, "ground_state": {"method": "r²SCAN", "program": "dft", "energy_above_hull_meV_per_atom": 71, "magnetic_order": "ferromagnetic"}, "notes_on_the_results": {"notes": ["At Fe1 and Fe2, a coarser mesh of k-points may change the gradient by up to a quarter, or by 0.04 × 10²¹ V/m² where it is small.", "At H the asymmetry comes out as 0.00, with Vzz along c, and 2H's coupling and highest NQR line as 0.0018 and 0.0013 MHz. Only Vzz is given as a value, and it shows only that the gradient is near zero, since in a metal so small a one may be mostly the k-mesh's noise.", "The remaining notes are on the crystal's structure and ground state.", "Another structure of this formula, one from the Materials Project in space group Fm-3m, lies 11 meV per atom below the crystal."]}, "run_times": {"this_property": ["r²SCAN single point with electric field gradients, 2 runs (8 atoms, spin-polarised): 18 s (4,032 k-points) and 30 s (8,649 k-points) on 16 vCPUs (AMD EPYC)."]}}